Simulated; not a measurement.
{"formula": "Li2CdGeS4", "space_group": "Pmn2_1", "property": "Bader charges", "method": {"name": "r²SCAN, with Bader's analysis of the density", "program": "our DFT code", "known_error": "In our tests on over 100 crystals, our DFT code's and VASP's mean charges of an element differed by 0.01 e in the median, and by about 0.3 e at most, in perchlorates, where our DFT code's match a calculation with all the electrons."}, "notes": ["A Bader charge is not an oxidation state: in a salt it's usually smaller, and in an alloy it also counts how the atoms share the space.", "Our own script averages the atoms' charges, and gives any maximum of the density on a bond between two like atoms of a non-metal or metalloid to those atoms.", "The remaining notes are on the crystal's structure and ground state.", "The gap in r²SCAN is typically 20 to 30% too narrow, by our tests."], "values": {"mean_charges_e": {"Li": 0.89, "Cd": 0.95, "Ge": 1.48, "S": -1.05}, "mean_basin_volumes_Å3": {"Li": 3.6, "Cd": 20.4, "Ge": 12.8, "S": 32.5}}, "structure": {"cell": {"a": 7.775, "b": 6.856, "c": 6.403}, "sites": [["Li", "4b", 0.2462, 0.1703, 0], ["Cd", "2a", 0, 0.3513, 0.4987], ["Ge", "2a", 0, 0.6738, 1.001], ["S", "2a", 0, 0.365, 0.8981], ["S", "2a", 0, 0.6926, 0.3473], ["S", "4b", 0.2289, 0.8319, 0.8797]], "relaxed_in": "r²SCAN", "starting_structure": "a measured one from the Crystallography Open Database"}, "ground_state": {"method": "r²SCAN", "program": "our DFT code", "energy_above_hull_meV_per_atom": 0, "magnetic_order": "none"}, "run_times": {"this_property": ["Our DFT code, r²SCAN single point with Bader charges (16 atoms, 120 k-points): 39 s on 4 vCPUs (AMD EPYC)."]}}